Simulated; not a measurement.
{"formula": "Li6Sn2O7", "space_group": "P-1", "property": "refractive index and optical absorption", "method": {"name": "r²SCAN by independent particles, moved to HSE06's gap, without excitons, local fields, phonons or spin–orbit coupling", "program": "dft", "known_error": "In our tests on 54 crystals with direct gaps over 1.2 eV, it missed the refractive index measured below the gap by 3% on average, while Abbe numbers were about a quarter too high, and absorption near the edge was often only half the measured."}, "notes": ["The remaining notes are on the crystal's structure and ground state.", "The gap in r²SCAN is typically 20 to 30% too narrow, by our tests."], "structure": {"cell": {"a": 5.234, "b": 5.254, "c": 5.957, "alpha": 72.48, "beta": 88.84, "gamma": 79.25}, "sites": [["Li", "2i", 0.1296, 0.2831, 0.1698], ["Li", "2i", 0.1327, 0.3317, 0.6742], ["Li", "2i", 0.4344, 0.7368, 0.5604], ["Sn", "2i", 0.357, 0.7554, 0.0689], ["O", "1a", 0, 0, 0], ["O", "2i", 0.2382, 0.5153, 0.3659], ["O", "2i", 0.2702, 0.5155, 0.8743], ["O", "2i", 0.4956, -0.0002, 0.2353]], "relaxed_in": "r²SCAN", "starting_structure": "a calculated one from the Open Quantum Materials Database"}, "values": {"refractive_index_at_long_wavelengths": 1.75, "electronic_permittivity": 3.07, "refractive_index_at_589_nm": 1.78, "refractive_index_at_589_nm_by_polarisation": {"at 42° from c": 1.76, "at 44° from a": 1.78, "at 15° from b": 1.79}, "birefringence_at_long_wavelengths": 0.032, "birefringence_at_589_nm": 0.035, "abbe_number": 42, "onset_of_direct_absorption_at_1_per_μm_eV": 4.87, "onset_above_band_gap_eV": 0.23, "onset_of_direct_absorption_at_10_per_μm_eV": 5.65, "direct_absorption_at_589_nm_per_μm": 0, "efficiency_of_an_ideal_solar_cell_0.5_μm_thick_by_direct_absorption_percent": 0.0}, "ground_state": {"method": "r²SCAN", "program": "dft", "energy_above_hull_meV_per_atom": 11, "magnetic_order": "none"}, "notes_on_the_results": {"notes": ["Every transition is moved up by 1.04 eV, which makes the least direct gap 4.65 eV, as in HSE06. That is also its band gap, to within 0.02 eV.", "The transition across r²SCAN's least direct gap, at Γ, is weak: its Kane energy 2|p|²/m is 0.34 eV, as a mean over polarisations. The first transition at that point whose mean Kane energy is 1 eV or more lies 0.41 eV higher.", "Some polarisation reaches 1 per μm at 4.75 eV, and at 5.08 eV all of them do, a spread of 0.32 eV. The first polarisation lies at 25° from a and the last at 39° from a, 64° apart.", "Up to 12 eV, the mean ε₂, smoothed by 0.1 eV, has peaks of 2.3 at 7.5 eV and 3.7 at 10.0 eV.", "The onsets share the error of HSE06's gap. In our tests on crystals other than halides to which it gave 4 to 6 eV, HSE06 missed 14 measured band gaps by 0.4 eV on average, nearly always too narrow, and 28 edges of absorption by as much, either way."]}, "run_times": {"this_property": ["HSE06 single point with band energies (15 atoms, 48 k-points, bands at 5 k-points): 12 s on 16 vCPUs (AMD EPYC).", "r²SCAN single point with independent-particle optics (15 atoms, 120 k-points, 60-point k-mesh for the optics, 82 bands, k·p interpolation between the k-points): 76 s on 4 vCPUs (Intel Xeon).", "r²SCAN single point with independent-particle optics (15 atoms, 120 k-points, 1 k-point for the optics, 24 empty bands): 33 s on 4 vCPUs (Intel Xeon).", "Together these used 10 vCPU-minutes."]}}